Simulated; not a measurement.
{"formula": "Cu2MgSnTe4", "space_group": "I-42m", "property": "band gap under pressure", "method": {"name": "r²SCAN+rVV10, from cells of slightly less and more volume with the shape and atoms relaxed, at 0 K", "program": "dft", "known_error": "In our tests of r²SCAN on nine mostly stiff crystals without moments, the gap's dE/d ln V was on average 1.0 eV from the measured one and its dE/dP 7 meV per GPa, though a soft crystal's error per GPa can be many times that."}, "notes": ["The remaining notes are on the crystal's structure and ground state.", "The ground state's two gaps alone don't show whether spin–orbit coupling has inverted the bands.", "r²SCAN+rVV10 puts Cu's and Ag's filled d levels too high, so such a compound's gap is typically 0.6 to 1.1 eV too narrow, and can close.", "With spin–orbit coupling a gap in r²SCAN+rVV10 is usually too narrow, unless the bands are inverted, so it needn't be nearer the real one than the gap without."], "caution": "Some of these results are doubtful; see the notes after them.", "structure": {"cell": {"a": 6.197, "c": 12.299}, "sites": [["Cu", "4d", 0, 0.5, 0.25], ["Mg", "2a", 0, 0, 0], ["Sn", "2b", 0, 0, 0.5], ["Te", "8i", 0.2497, 0.2497, 0.1405]], "relaxed_in": "r²SCAN+rVV10", "starting_structure": "a calculated one from the Open Quantum Materials Database"}, "values": {"gap_slope_with_pressure_meV_per_GPa": null, "gap_slope_with_log_volume_eV": null, "least_direct_gap_slope_with_log_volume_eV": -2.18, "hydrostatic_bulk_modulus_GPa": 49.9}, "ground_state": {"method": "r²SCAN+rVV10", "program": "dft", "energy_above_hull_meV_per_atom": 28, "band_gap_eV": 0.4, "band_gap_with_spin_orbit_eV": 0.24, "magnetic_order": "none"}, "notes_on_the_results": {"notes": ["With 1% less and more volume (steps of 0.01 in ln V), and the shape and atoms relaxed, the pressure changes by +0.51 and −0.49 GPa, which is a bulk modulus of 49.9 GPa. Each 1% of volume changes a by 0.35% and c by 0.30%.", "The r²SCAN+rVV10 gap changes by +15 meV when squeezed and by −23 meV when stretched. Those make no single slope, as the bottom of the conduction bands moves to another k-point when squeezed. The squeezed side alone gives a dE/d ln V of −1.46 eV and the stretched side −2.35, and neither counts as a result.", "The least direct gap changes by +20 meV when squeezed and by −23 meV when stretched, so its dE/d ln V is −2.18 eV and its dE/dP is 43.8 meV per GPa.", "Spin–orbit coupling may invert the bands, and these values, which leave it out, could then be far off."]}, "run_times": {"this_property": ["r²SCAN+rVV10 relaxation in a fixed cell, 5 runs (8 atoms, 144 k-points): from 8 s (1 step) to 12 s (3 steps) on 16 vCPUs (AMD EPYC), summing to 49 s.", "r²SCAN+rVV10 single point with band energies, 3 runs (8 atoms, 5×5×5 k-mesh, bands at 31 k-points): 14 to 16 s each on 4 vCPUs (AMD EPYC), summing to 46 s.", "Together these used 16 vCPU-minutes."]}}